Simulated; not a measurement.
{"material": "Cmcm TiSi₂(010) on P-3m1 Ta₂C(10-10)", "family": "joints between two conductors", "design": {"substrate": "Ta2C", "film": "TiSi2 Cmcm", "fit": 1}, "method": "One abrupt interface between two stoichiometric slabs in vacuum, at 0 K, with the film strained to the substrate. Indices are on the axes of each space group's standard setting. Each crystal was relaxed beforehand in r²SCAN+rVV10 in VASP. The learned potential PET-MAD ranked its faces and endings, and with D3 chose the arrangement, and but for magnetic metals and some other magnets set the film's thinning and inner displacements and each slab's far face, which DFT holds as they are. r²SCAN+rVV10 in our DFT code (PAW, 480 eV, dipole correction) relaxed up to 6 Å on each side of the interface, and the same atoms of each slab alone, for up to three pairs of endings. The values are those of the pair with the highest work of separation less the cost of its two cuts, which is the potential's less what the bare slabs gain in DFT.", "check_against_measurements": {"summary": "The works were compared with published values for 30 pairs. The 6 pairs of solid elements, whose values rest on estimated surface energies, were 0.27 J/m² off (root mean square), but the 24 of a metal on a carbide, nitride or boride, mostly measured as liquid drops and then raised by 28% (the median by which the solid metals' calculated surface energies exceed their liquids' measured surface tensions), were 1.3 J/m² too high on average, and their differences hardly beat predicting none (1.15 against 1.26 J/m²). The work functions of 41 faces, nearly all of elements, were 0.31 eV off, and 0.11 eV too low on average. Works between other compounds, and the distance, are unchecked. About a fifth of the library was added after this comparison: most of its magnets, ordered alloys and semimetals, every crystal of over 24 atoms, and those with Pr, Nd or a noble gas.", "properties": {"work of separation": {"bar": "missed, with an error in a change of 1.18 J/m², against a bar of 0.45 and 1.44 for predicting no change", "least_change_taken_as_resolved": "1.45 J/m²"}, "contact potential": {"bar": "missed, with an error in a change of 0.41 eV, against a bar of 0.30 and 0.82 for predicting no change", "least_change_taken_as_resolved": "0.45 eV"}}}, "warnings": ["Nothing tests how far the two crystals would react in time, or whether this interface could be grown. Other faces, endings or oxygen contents can give very different values."], "substrate": {"formula": "Ta2C", "space_group": "P-3m1", "lattice_lengths_A": [3.103, 3.103, 4.935], "face": "(10-10)", "cells_in_the_ending": 1, "outer_planes_before_relaxing": "Ta, Ta at 0.9 Å, C at 1.8 Å, Ta at 2.7 Å", "on_the_relaxed_bare_face": "each element's outermost atom lies at a depth of 0.0 Å for Ta and 1.7 Å for C", "bare_work_function_eV": 4.36}, "film": {"formula": "TiSi2", "space_group": "Cmcm", "lattice_lengths_A": [3.522, 13.501, 3.563], "face": "(010)", "cells_in_the_ending": 1, "outer_planes_before_relaxing": "Si₂, Ti at 2.0 Å, Si at 2.6 Å", "on_the_relaxed_bare_face": "each element's outermost atom lies at a depth of 0.0 Å for Si and 2.1 Å for Ti", "note": "The lattice lengths are the unstrained crystal's, and the bare levels the strained film's.", "bare_work_function_eV": 5.26}, "fit": "6 cells of TiSi₂(010) on 5 of Ta₂C(10-10), with [10-2] along [2-423], in 76.6 Å² and 147 atoms; the film is strained by +3.5% and −1.8% in the plane and −0.2% along its normal", "values": {"work_of_separation_J_per_m2": 4.86, "shortest_distance_across_A": 2.47, "contact_potential_eV": 0.9}, "standard_errors": {"work_of_separation_J_per_m2": 0.2, "contact_potential_eV": 0.5}, "definitions": {"work_of_separation_J_per_m2": "The energy to part the interface into two relaxed slabs, with the film still strained.", "shortest_distance_across_A": "The shortest distance between an atom of the substrate and one of the film.", "contact_potential_eV": "The film's work function less the substrate's, on the bare faces that join.", "standard_errors": "Rough allowances for tied endings, a field in a slab, charge in r²SCAN's bands or a semimetal's gap on the k-mesh. They aren't statistical, and leave out the method's own error."}, "search": ["the learned potential PET-MAD, with D3's dispersion, relaxed 72 placings of 9 pairs of endings, and has a work of separation of 5.22 J/m² for this one", "Ta₂C ends, before relaxing and in one cell of its face, in Ta, Ta at 0.9 Å, C at 1.8 Å, Ta at 2.7 Å", "TiSi₂ ends, before relaxing and in one cell of its face, in Si₂, Ti at 2.0 Å, Si at 2.6 Å"], "other_endings": ["in the same DFT with Ta₂C ending in C, Ta at 0.9 Å, Ta at 1.8 Å, C at 2.7 Å and TiSi₂ ending in Ti, Si at 0.6 Å, Si at 2.2 Å, Ti at 2.8 Å, which ranks 0.17 J/m² behind: contact potential −1.81 eV and work of separation 4.66 J/m², with a bare work function of 5.45 eV for Ta₂C, a bare work function of 3.64 eV for TiSi₂ and Si–C nearest across (its joined cell's furthest atom, of Si, moved 1.72 Å; less sure, for a rearranged joined cell and the start of a reaction or of mixing)", "in the same DFT with TiSi₂ ending in Si, Ti at 0.6 Å, Si₂ at 2.6 Å, which ranks 0.29 J/m² behind: contact potential −0.09 eV and work of separation 4.46 J/m², with a bare work function of 4.27 eV for TiSi₂ and Si–Ta nearest across (its joined cell's furthest atom, of Si, moved 0.71 Å)", "another pair of endings ties with the first, in this ranking or in the potential's alone, so its values could have come first"], "bonding": "shortest distance across 2.47 Å (Si–Ta, the film's atom first); contacts within 1.17 times their covalent radii and 0.7 Å of both atoms' shortest: Si–Ta 45.7 per nm² at 2.47–3.21 Å", "structure": {"cell_A": [[-6.205, 4.935, 0.0], [-3.103, -9.87, 0.0], [0.0, 0.0, 38.4]], "symbols": "C Ta Ta C Ta Ta C Ta Ta C Ta Ta C Ta Ta C Ta Ta C Ta Ta C Ta Ta C Ta Ta C Ta Ta C Ta Ta C Ta Ta C Ta Ta C Ta Ta C Ta Ta C Ta Ta C Ta Ta C Ta Ta C Ta Ta C Ta Ta C Ta Ta C Ta Ta C Ta Ta C Ta Ta C Ta Ta Ti Si Si Ti Si Si Ti Si Si Ti Si Si Ti Si Si Ti Si Si Ti Si Si Ti Si Si Ti Si Si Ti Si Si Ti Si Si Ti Si Si Ti Si Si Ti Si Si Ti Si Si Ti Si Si Ti Si Si Ti Si Si Ti Si Si Ti Si Si Ti Si Si Ti Si Si Ti Si Si Ti Si Si", "substrate_atoms": 75, "positions_from_the_learned_potential_A": [[-4.66, -5.07, 6.55], [-3.1, -1.21, 7.27], [-4.66, -3.74, 8.12], [-6.21, -4.95, 9.05], [-4.66, -1.27, 10.0], [-6.21, -3.68, 10.85], [-4.65, -4.94, 11.75], [-3.1, -1.25, 12.65], [-4.65, -3.68, 13.54], [-6.21, -4.93, 14.45], [-4.63, -1.24, 15.37], [-6.17, -3.64, 16.22], [-4.61, -4.91, 17.13], [-3.12, -1.06, 18.36], [-4.45, -3.58, 18.8], [-4.66, -0.13, 6.55], [-6.21, -6.14, 7.27], [-4.66, 1.2, 8.12], [-6.21, -0.02, 9.05], [-4.66, 3.67, 10.0], [-6.21, 1.25, 10.85], [-4.65, 0.0, 11.75], [-6.21, -6.19, 12.65], [-4.65, 1.25, 13.54], [-6.19, -0.02, 14.42], [-4.66, 3.7, 15.39], [-6.22, 1.28, 16.16], [-4.64, 0.04, 17.12], [-6.21, -5.98, 18.12], [-4.76, 1.59, 18.67], [-7.76, -0.13, 6.55], [-6.21, 3.73, 7.27], [-1.55, -3.74, 8.12], [-3.1, -4.95, 9.05], [-1.55, -1.27, 10.0], [-3.1, -3.68, 10.85], [-7.76, 0.0, 11.75], [-6.21, 3.68, 12.65], [-1.55, -3.68, 13.54], [-3.11, -4.94, 14.43], [-1.57, -1.23, 15.39], [-3.08, -3.66, 16.19], [-7.74, -0.05, 17.05], [-6.27, 3.87, 18.04], [-1.44, -3.74, 18.73], [-1.55, -0.13, 6.55], [-3.1, -6.14, 7.27], [-1.55, 1.2, 8.12], [-3.1, -0.02, 9.05], [-4.66, -6.2, 10.0], [-3.1, 1.25, 10.85], [-1.55, 0.0, 11.75], [-3.1, -6.19, 12.65], [-4.65, -8.62, 13.54], [-3.1, -0.0, 14.44], [-4.66, -6.17, 15.37], [-3.12, 1.29, 16.18], [-1.61, 0.08, 17.1], [-3.08, -6.17, 18.06], [-4.8, -8.46, 18.77], [-7.76, -5.07, 6.55], [-6.21, -1.21, 7.27], [-7.76, -3.74, 8.12], [-6.21, 4.92, 9.05], [-7.76, -1.27, 10.0], [-3.1, -8.62, 10.85], [-7.76, -4.94, 11.75], [-6.21, -1.25, 12.65], [-7.76, -3.68, 13.54], [-0.0, 0.0, 14.45], [-7.75, -1.27, 15.32], [-3.11, -8.56, 16.21], [-7.76, -4.85, 17.12], [-6.14, -1.24, 18.01], [-7.75, -3.56, 18.84], [-6.21, -2.74, 31.85], [-2.33, -6.86, 31.64], [-7.76, -3.57, 29.94], [-6.98, -1.1, 29.29], [-6.21, -2.74, 27.34], [-2.33, -6.86, 27.32], [-7.76, -3.57, 25.35], [-6.99, -1.08, 24.74], [-2.99, -9.29, 23.2], [-2.35, -6.54, 22.62], [-7.76, -3.58, 21.35], [-7.11, -0.92, 20.41], [-4.66, 2.19, 31.85], [-0.78, -1.92, 31.64], [-6.21, 1.37, 29.94], [-5.43, 3.84, 29.29], [-4.66, 2.19, 27.34], [-0.78, -1.92, 27.32], [-6.21, 1.37, 25.35], [-5.43, 3.81, 24.75], [-1.54, -4.26, 23.21], [-0.77, -1.85, 22.63], [-6.18, 1.37, 20.85], [-5.3, 3.7, 20.43], [-3.11, -9.32, 31.85], [-2.33, 1.37, 31.64], [-1.56, -0.28, 29.94], [-3.88, -7.68, 29.29], [-3.11, -9.32, 27.34], [-2.33, 1.37, 27.32], [-1.55, -0.28, 25.35], [-3.86, -7.68, 24.74], [-3.11, -1.1, 23.23], [-2.24, 1.33, 22.48], [-1.4, -0.46, 20.5], [-3.45, -7.39, 20.53], [-4.66, -6.03, 31.85], [-6.99, -5.21, 31.64], [-6.21, -6.86, 29.94], [-5.43, -4.39, 29.29], [-4.66, -6.03, 27.34], [-6.98, -5.21, 27.32], [-6.21, -6.86, 25.35], [-5.45, -4.38, 24.74], [-4.67, 2.07, 23.21], [-6.95, -5.52, 22.64], [-6.21, -7.07, 20.56], [-5.88, -4.67, 20.48], [-1.56, -4.39, 31.85], [-3.89, -3.57, 31.64], [-3.11, -5.21, 29.94], [-2.33, -2.74, 29.29], [-1.56, -4.39, 27.34], [-3.88, -3.57, 27.32], [-3.11, -5.21, 25.35], [-2.34, -2.73, 24.8], [-4.65, -6.03, 23.22], [-3.98, -3.52, 22.49], [-3.09, -5.0, 20.53], [-2.48, -2.56, 20.67], [-3.11, -1.1, 31.85], [-5.44, -0.28, 31.64], [-4.66, -1.92, 29.94], [-3.88, 0.55, 29.29], [-3.11, -1.1, 27.34], [-5.43, -0.28, 27.32], [-4.66, -1.92, 25.35], [-3.87, 0.53, 24.81], [-6.33, -2.79, 23.19], [-5.45, -0.35, 22.63], [-4.83, -1.7, 20.49], [-3.78, 0.41, 20.67]], "relaxed_positions_A": [[-4.66, -5.07, 6.55], [-3.1, -1.21, 7.27], [-4.66, -3.74, 8.12], [-6.21, -4.95, 9.05], [-4.66, -1.27, 10.0], [-6.21, -3.68, 10.85], [-4.65, -4.94, 11.75], [-3.1, -1.25, 12.65], [-4.65, -3.68, 13.54], [-6.2, -4.93, 14.44], [-4.64, -1.25, 15.37], [-6.19, -3.65, 16.21], [-4.63, -4.91, 17.13], [-3.12, -1.07, 18.32], [-4.47, -3.58, 18.81], [-4.66, -0.13, 6.55], [-6.21, -6.14, 7.27], [-4.66, 1.2, 8.12], [-6.21, -0.02, 9.05], [-4.66, 3.67, 10.0], [-6.21, 1.25, 10.85], [-4.65, 0.0, 11.75], [-6.21, -6.19, 12.65], [-4.65, 1.25, 13.54], [-6.2, -0.02, 14.42], [-4.65, 3.69, 15.38], [-6.21, 1.26, 16.17], [-4.65, 0.02, 17.11], [-6.2, -6.02, 18.12], [-4.75, 1.54, 18.69], [-7.76, -0.13, 6.55], [-6.21, 3.73, 7.27], [-1.55, -3.74, 8.12], [-3.1, -4.95, 9.05], [-1.55, -1.27, 10.0], [-3.1, -3.68, 10.85], [-7.76, 0.0, 11.75], [-6.21, 3.68, 12.65], [-1.55, -3.68, 13.54], [-3.11, -4.94, 14.44], [-1.57, -1.24, 15.37], [-3.08, -3.66, 16.21], [-7.74, -0.04, 17.08], [-6.26, 3.84, 17.99], [-1.42, -3.69, 18.77], [-1.55, -0.13, 6.55], [-3.1, -6.14, 7.27], [-1.55, 1.2, 8.12], [-3.1, -0.02, 9.05], [-4.66, -6.2, 10.0], [-3.1, 1.25, 10.85], [-1.55, 0.0, 11.75], [-3.1, -6.19, 12.65], [-4.65, -8.62, 13.54], [-3.1, -0.01, 14.43], [-4.65, -6.17, 15.38], [-3.13, 1.27, 16.18], [-1.6, 0.05, 17.08], [-3.08, -6.17, 18.06], [-4.79, -8.45, 18.72], [-7.76, -5.07, 6.55], [-6.21, -1.21, 7.27], [-7.76, -3.74, 8.12], [-6.21, 4.92, 9.05], [-7.76, -1.27, 10.0], [-3.1, -8.62, 10.85], [-7.76, -4.94, 11.75], [-6.21, -1.25, 12.65], [-7.76, -3.68, 13.54], [-0.0, -0.01, 14.43], [-7.75, -1.26, 15.34], [-3.11, -8.58, 16.21], [-7.75, -4.87, 17.12], [-6.15, -1.26, 18.03], [-7.77, -3.57, 18.84], [-6.23, -2.73, 31.9], [-2.36, -6.85, 31.69], [-7.78, -3.56, 29.99], [-7.01, -1.09, 29.34], [-6.23, -2.73, 27.39], [-2.35, -6.85, 27.37], [-7.78, -3.56, 25.4], [-7.01, -1.07, 24.78], [-3.01, -9.27, 23.23], [-2.36, -6.54, 22.67], [-7.79, -3.58, 21.37], [-7.14, -0.86, 20.43], [-4.68, 2.2, 31.9], [-0.81, -1.91, 31.69], [-6.23, 1.38, 29.99], [-5.46, 3.85, 29.34], [-4.68, 2.2, 27.39], [-0.8, -1.91, 27.37], [-6.23, 1.38, 25.4], [-5.45, 3.82, 24.79], [-1.57, -4.26, 23.24], [-0.78, -1.83, 22.66], [-6.14, 1.36, 20.9], [-5.25, 3.69, 20.39], [-3.13, -9.31, 31.9], [-2.36, 1.38, 31.69], [-1.58, -0.27, 29.99], [-3.91, -7.67, 29.34], [-3.13, -9.31, 27.39], [-2.35, 1.38, 27.37], [-1.58, -0.27, 25.4], [-3.88, -7.67, 24.79], [-3.12, -1.09, 23.26], [-2.26, 1.34, 22.59], [-1.32, -0.49, 20.43], [-3.43, -7.38, 20.51], [-4.68, -6.02, 31.9], [-7.01, -5.2, 31.69], [-6.23, -6.85, 29.99], [-5.46, -4.38, 29.34], [-4.68, -6.02, 27.39], [-7.01, -5.2, 27.37], [-6.23, -6.85, 25.4], [-5.47, -4.37, 24.79], [-4.68, 2.09, 23.25], [-6.99, -5.5, 22.69], [-6.18, -7.09, 20.6], [-5.95, -4.71, 20.44], [-1.58, -4.38, 31.9], [-3.91, -3.56, 31.69], [-3.13, -5.2, 29.99], [-2.35, -2.73, 29.34], [-1.58, -4.38, 27.39], [-3.91, -3.56, 27.37], [-3.13, -5.2, 25.4], [-2.36, -2.71, 24.83], [-4.68, -6.02, 23.26], [-4.0, -3.52, 22.57], [-3.14, -4.99, 20.56], [-2.55, -2.53, 20.71], [-3.13, -1.09, 31.9], [-5.46, -0.27, 31.69], [-4.68, -1.91, 29.99], [-3.91, 0.56, 29.34], [-3.13, -1.09, 27.39], [-5.46, -0.27, 27.37], [-4.68, -1.91, 25.4], [-3.9, 0.54, 24.84], [-6.36, -2.79, 23.22], [-5.47, -0.34, 22.69], [-4.89, -1.71, 20.51], [-3.74, 0.36, 20.7]], "largest_force_eV_per_A": 0.079}, "run_times": ["structure search with the learned potential PET-MAD and D3 (147 atoms): 243 s on 16 vCPUs (Intel Xeon).", "r²SCAN+rVV10 relaxation of a slab in our DFT code, 8 runs (72 to 147 atoms): 43 to 606 s each on 16 vCPUs (AMD EPYC, Intel Xeon).", "r²SCAN+rVV10 single point of a slab in our DFT code, 8 runs (72 to 147 atoms): 31 to 316 s each on 16 vCPUs (AMD EPYC)."]}